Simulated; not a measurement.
{"formula": "Zr4AlC2P", "space_group": "P-6m2", "property": "relaxed structure and formation energy", "method": {"name": "r²SCAN", "program": "dft", "known_error": "On alloys and other crystals with few anions or none in our tests, it missed measured formation enthalpies by 0.05 eV per atom and volumes by 1.5% on average. Its competing phases and elements may have used any of our builds. Put on one zero, their energies agreed within 0.13 meV per atom in nine of ten, but about one magnetic run in fifty ended in another state."}, "notes": ["A learned potential took the relaxation's first steps, and DFT finished it. No distortion of lower symmetry was looked for, except any that an order of spins or orbitals brings, so the crystal may be unstable against one.", "The hull is built from a list of measured and predicted phases of these elements, in the same method. Most of those were relaxed by a learned potential and then loosely by DFT, which in a few left the potential's cell as it was.", "In our tests the cohesive energies of 22 transition metals missed by 0.4 eV per atom on average, and a compound carries its elements' errors in proportion.", "The states at the Fermi level are averaged over about 0.1 eV.", "A label such as Zr1 counts that element's sites, in the structure's order.", "Our list of phases has no other structure of this formula, so none was compared."], "values": {"formation_energy_eV_per_atom": -0.976, "energy_above_hull_meV_per_atom": 75, "cohesive_energy_eV_per_atom": 6.6, "band_gap_eV": 0.0, "states_at_fermi_level_per_eV_per_atom": 0.4, "unenhanced_sommerfeld_coefficient_mJ_per_K2_per_mol_of_atoms": 0.94, "density_g_per_cm3": 5.58, "volume_Å3_per_atom": 16.64, "magnetic_order": "none", "dimensions_of_bonding": 3, "is_polar": false, "nearest_neighbours_Å": {"Zr–C": 2.32, "Zr–P": 2.66, "Zr–Al": 3.03}, "neighbours": {"Zr1": "3 C at 2.35 Å, 3 P at 2.66 Å and 10 Zr (3 at 3.22, 6 at 3.40 and 1 at 3.58 Å) [ZrC₃P₃ octahedron, angles 80 to 94°]", "Zr2": "3 C at 2.32 Å, 3 Al at 3.03 Å and 9 Zr (3 at 3.22 and 6 at 3.40 Å)", "Al": "6 Zr at 3.03 Å", "C": "6 Zr (3 at 2.32 and 3 at 2.35 Å)", "P": "6 Zr at 2.66 Å"}, "shortest_distances_of_other_pairs_Å": {"Al–Al": 3.4}, "lowest_mixture_of_other_formulas": [{"formula": "ZrC", "space_group": "Fm-3m", "share_of_atoms": 0.375, "formation_energy_eV_per_atom": -1.003, "structure_is_from": "the Materials Project"}, {"formula": "Zr3CP", "space_group": "Cmcm", "share_of_atoms": 0.312, "formation_energy_eV_per_atom": -1.175, "structure_is_from": "Alexandria"}, {"formula": "ZrAl2", "space_group": "P6_3/mmc", "share_of_atoms": 0.188, "formation_energy_eV_per_atom": -0.607, "structure_is_from": "the Materials Project"}, {"formula": "ZrP", "space_group": "P6_3/mmc", "share_of_atoms": 0.125, "formation_energy_eV_per_atom": -1.557, "structure_is_from": "the Materials Project"}], "energy_above_that_mixture_meV_per_atom": 75}, "structure": {"cell": {"a": 3.398, "c": 13.309}, "sites": [["Zr", "2g", 0, 0, 0.3654], ["Zr", "2h", "1/3", "2/3", 0.174], ["Al", "1a", 0, 0, 0], ["C", "2i", "2/3", "1/3", 0.2675], ["P", "1d", "1/3", "2/3", 0.5]], "relaxed_in": "r²SCAN", "before_relaxation": {"source": "a calculated one from the Open Quantum Materials Database", "space_group": "P-6m2", "cell": {"a": 3.395, "c": 13.384}, "sites": [["Zr", "2g", 0, 0, 0.3641], ["Zr", "2h", "1/3", "2/3", 0.1733], ["Al", "1a", 0, 0, 0], ["C", "2i", "2/3", "1/3", 0.2663], ["P", "1d", "1/3", "2/3", 0.5]]}}, "notes_on_the_results": {"notes": ["Through its 3 C and 3 P, Zr1 shares a face with 1 Zr, edges with 9 Zr, and corners with 9 Zr (Zr–C/P–Zr 137 to 179°). Through its 3 C, Zr2 shares edges with 3 Zr, and corners with 9 Zr (Zr–C–Zr 94 to 179°). That count leaves out Al.", "The formation energy is relative to ω-Zr (lower in r²SCAN than its usual form), fcc Al, graphite and black P (measured enthalpies usually start from red P or else from white P, which lies higher).", "No lower state came from starting with parallel or opposed spins."]}, "run_times": {"relaxation_and_ground_state": ["The learned potential PET-MAD, first guess at the structure, which DFT may not use (8 atoms): 17 s on 4 vCPUs (AMD EPYC).", "r²SCAN single point, 9 runs (8 atoms): from 7 s (363 k-points, light settings) to 29 s (363 k-points, spin-polarised, light settings) on 4 vCPUs (Intel Xeon), summing to 2.4 min.", "r²SCAN single point, 3 runs (16 atoms, spin-polarised, light settings): from 22 s (242 k-points) to 54 s (288 k-points) on 16 vCPUs, summing to 98 s.", "r²SCAN relaxation (8 atoms, 363 k-points, 5 steps): 18 s on 4 vCPUs (Intel Xeon).", "r²SCAN single point with band energies (8 atoms, 432 k-points, bands at 144 k-points): 15 s on 4 vCPUs (Intel Xeon).", "Together these used 39 vCPU-minutes."]}}